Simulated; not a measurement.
{"formula": "YMg5Pd", "space_group": "Cmcm", "property": "electric field gradients and quadrupole couplings", "method": {"name": "r²SCAN", "program": "our DFT code", "known_error": "In our tests on 74 crystals, 83 quadrupole couplings of various elements lay typically 10% from the measured ones, and within 25% four times in five, though small ones can be far off."}, "notes": ["The gradients are for atoms at rest. Vzz is the tensor's principal value of largest size. A coupling is the size of eQVzz/h, for the isotope's tabulated quadrupole moment Q (Stone, IAEA, INDC(NDS)-0833, 2021). A site's number counts its element's sites in the structure's order.", "The gradient at Pd is what is left of large parts that cancel. In our repeats of gradients over 0.3 × 10²¹ V/m² that passed our other checks, our DFT code's and VASP's sizes differed by over a quarter at 3 of 36 sites of Pd and 12 of 55 of Pt."], "caution": "Some of these results are doubtful; see the notes after them.", "structure": {"cell": {"a": 4.49, "b": 10.053, "c": 13.694}, "sites": [["Y", "4c", 0, 0.1142, 0.25], ["Mg", "4a", 0, 0, 0], ["Mg", "8f", 0, 0.2935, 0.5747], ["Mg", "8f", 0, 0.4068, 0.14], ["Pd", "4c", 0, 0.8283, 0.25]], "relaxed_in": "r²SCAN", "starting_structure": "a guess, made by putting other elements into another crystal's structure, and relaxing or resizing it with learned potentials"}, "values": {"sites": {"Y": {"Vzz_1e21_V_per_m2": 6.14, "asymmetry": 0.34}, "Mg1": {"Vzz_1e21_V_per_m2": 0.36, "asymmetry": 0.91, "Vzz_axis": "at 50° to its shortest bond (to Mg)", "isotope": "25Mg", "quadrupole_coupling_size_MHz": 1.73, "highest_NQR_line_MHz": 0.464}, "Mg2": {"Vzz_1e21_V_per_m2": -0.84, "asymmetry": 0.13, "Vzz_axis": "towards a neighbouring Pd", "isotope": "25Mg", "quadrupole_coupling_size_MHz": 4.06, "highest_NQR_line_MHz": 1.22}, "Mg3": {"Vzz_1e21_V_per_m2": -0.73, "asymmetry": 0.89, "Vzz_axis": "along a", "isotope": "25Mg", "quadrupole_coupling_size_MHz": 3.5, "highest_NQR_line_MHz": 0.944}, "Pd": {"Vzz_1e21_V_per_m2": 6.21, "asymmetry": 0.07, "isotope": "105Pd", "quadrupole_coupling_size_MHz": 99.1, "highest_NQR_line_MHz": 29.7}}}, "ground_state": {"method": "r²SCAN", "program": "our DFT code", "energy_above_hull_meV_per_atom": 0, "magnetic_order": "none"}, "notes_on_the_results": {"notes": ["At Mg1, a coarser mesh of k-points changes the gradient by 5%.", "At Mg3, a coarser mesh of k-points changes the gradient by 6%.", "At Y and Pd, a coarser mesh of k-points may change the gradient by up to a quarter, or by 0.04 × 10²¹ V/m² where it is small.", "Where the asymmetry is near 1, Vzz's sign and axis say little."]}, "run_times": {"this_property": ["Our DFT code, r²SCAN single point with electric field gradients, 2 runs (14 atoms): 7 s (288 k-points) and 17 s (768 k-points) on 16 vCPUs (AMD EPYC)."]}}